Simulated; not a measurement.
{"material": "amorphous Ti₀.₇Sm₀.₃O₁.₈₅ on 4H-SiC", "family": "amorphous insulators on GaN and silicon carbide", "design": {"channel": "4H-SiC", "host": "Ti", "guest": "Sm", "share": 0.3, "nitrogen": 0}, "what": "one periodic stack of amorphous Ti₀.₇Sm₀.₃O₁.₈₅ and 4H-SiC(0001), with two interfaces", "formula": "Sm10Ti23C120H24O73Si120", "method": "Quenched from the melt with the learned potential PET-MAD, and partly relaxed in r²SCAN (our DFT code) with the channel's inner planes held. The barriers use this stack's line-up, HSE06 edges for the channel, and dielectric-dependent PBE0 edges for the vibrating glass. The channel is two mirrored halves, whose backs are capped with hydrogen and face each other across a gap.", "check_against_measurements": {"summary": "Barriers for holes were compared with 18 photoemission values from three groups, mostly of simple oxides on GaN. A change of insulator within one group's values was 0.63 eV off, against 1.03 eV for predicting no change, but among the metal oxides alone it was hardly better than predicting no change. Barriers for electrons failed the same check (1.6 eV off, no better than no change), and oxynitrides, the interface's own dipole and the other properties are unchecked.", "properties": {"barrier for holes": {"bar": "missed, with an error in a change of 0.63 eV, where 0.5 was allowed and predicting no change gives 1.03", "least_change_taken_as_resolved": "0.65 eV"}}, "failed": {"barrier for electrons": "an error in a change of 1.63 eV, against a bar of 0.50 and 1.60 for predicting no change"}}, "known_limit": "Against 12 measured cases on GaN and SiC, ten of this method's conduction edges were within about 0.8 eV, as often high as low. MgO's was about 3 eV too low, and that of an oxide of Al and Ti 1.5 eV too high. So a change in the barrier for electrons between insulators was no better than predicting none. Where our DFT code holds a lanthanide's 4f shell in the core, it uses pslibrary's PAW files with an added f projector. That projector was set by agreement with VASP, so a repeat in VASP isn't wholly independent.", "caveats": ["The learned potential treated Sm as Y. DFT has Sm with its 4f shell in the core, so the edges leave out any 4f levels.", "By our own rule, a cell is partly crystallised if its cations' strongest Bragg peak is over half a perfect crystal's. Glassy ones have 0.15 to 0.4 of it, and some lie between.", "The hybrid's gaps of these glasses can miss those of real films by about 2 eV either way. Silica's is 9.9 eV against a measured 8.9 (Afanas'ev and Stesmans, 2000), and MgO's barriers on GaN are 2.3 eV for holes and 0.1 for electrons, against a measured 1.2 and 2.8 (Supardan and colleagues, 2019)."], "quench_ps": 13.8, "partly_crystallised": false, "strongest_bragg_peak_of_the_cations": 0.361, "barriers_ev": {"electrons": -0.526, "holes": 2.19}, "r2scan_gap_at_one_k_point_ev": 1.586, "largest_force_left_ev_angstrom": 0.028, "structure_from_learned_potential": {"lattice_angstrom": [[9.228, 5.328, 0.0], [-9.228, 5.328, 0.0], [0.0, 0.0, 43.552]], "sites_fractional": [["Si", 0.9975, 0.4995, 0.6282], ["Si", 0.1688, 0.8385, 0.6298], ["Si", 0.9992, 0.0016, 0.63], ["Si", 0.165, 0.3348, 0.6304], ["Si", 0.3321, 0.6664, 0.629], ["Si", 0.3352, 0.1666, 0.6285], ["Si", 0.4959, 0.4981, 0.63], ["Si", 0.6592, 0.8247, 0.6311], ["Si", 0.4974, 0.0006, 0.6298], ["Si", 0.6704, 0.3333, 0.6293], ["Si", 0.835, 0.6681, 0.631], ["Si", 0.8336, 0.1663, 0.6291], ["C", 0.1653, 0.6681, 0.6155], ["C", 0.333, 0.0006, 0.6138], ["C", 0.1668, 0.1684, 0.6155], ["C", 0.3311, 0.4994, 0.6146], ["C", 0.4985, 0.8333, 0.6153], ["C", 0.5023, 0.3344, 0.6155], ["C", 0.6654, 0.6633, 0.6156], ["C", 0.8292, 0.9964, 0.6162], ["C", 0.6668, 0.1654, 0.6149], ["C", 0.8333, 0.5015, 0.6147], ["C", 0.0007, 0.8357, 0.6154], ["C", 0.9992, 0.3332, 0.6145], ["Si", 0.1665, 0.6671, 0.5717], ["Si", 0.333, 0.9999, 0.5712], ["Si", 0.1665, 0.1669, 0.5719], ["Si", 0.3329, 0.4998, 0.5716], ["Si", 0.4999, 0.8333, 0.5719], ["Si", 0.5007, 0.3338, 0.5718], ["Si", 0.6664, 0.666, 0.5721], ["Si", 0.8321, 0.9988, 0.5721], ["Si", 0.6666, 0.1662, 0.5716], ["Si", 0.8331, 0.5004, 0.5715], ["Si", 0.0002, 0.834, 0.572], ["Si", 1.0, 0.3333, 0.5714], ["C", 0.1667, 0.5, 0.5571], ["C", 0.3333, 0.8333, 0.5571], ["C", 0.1667, 1.0, 0.5571], ["C", 0.3333, 0.3333, 0.5571], ["C", 0.5, 0.6667, 0.5571], ["C", 0.5, 0.1667, 0.5571], ["C", 0.6667, 0.5, 0.5571], ["C", 0.8333, 0.8333, 0.5571], ["C", 0.6667, 1.0, 0.5571], ["C", 0.8333, 0.3333, 0.5571], ["C", 0.0, 0.6667, 0.5571], ["C", 0.0, 0.1667, 0.5571], ["Si", 0.1667, 0.5, 0.5136], ["Si", 0.3333, 0.8333, 0.5136], ["Si", 0.1667, 1.0, 0.5136], ["Si", 0.3333, 0.3333, 0.5136], ["Si", 0.5, 0.6667, 0.5136], ["Si", 0.5, 0.1667, 0.5136], ["Si", 0.6667, 0.5, 0.5136], ["Si", 0.8333, 0.8333, 0.5136], ["Si", 0.6667, 1.0, 0.5136], ["Si", 0.8333, 0.3333, 0.5136], ["Si", 0.0, 0.6667, 0.5136], ["Si", 0.0, 0.1667, 0.5136], ["C", 0.1667, 0.6667, 0.4991], ["C", 0.3333, 0.0, 0.4991], ["C", 0.1667, 0.1667, 0.4991], ["C", 0.3333, 0.5, 0.4991], ["C", 0.5, 0.8333, 0.4991], ["C", 0.5, 0.3333, 0.4991], ["C", 0.6667, 0.6667, 0.4991], ["C", 0.8333, 0.0, 0.4991], ["C", 0.6667, 0.1667, 0.4991], ["C", 0.8333, 0.5, 0.4991], ["C", 0.0, 0.8333, 0.4991], ["C", 0.0, 0.3333, 0.4991], ["Si", 0.1667, 0.6667, 0.4558], ["Si", 0.3333, 0.0, 0.4558], ["Si", 0.1667, 0.1667, 0.4558], ["Si", 0.3333, 0.5, 0.4558], ["Si", 0.5, 0.8333, 0.4558], ["Si", 0.5, 0.3333, 0.4558], ["Si", 0.6667, 0.6667, 0.4558], ["Si", 0.8333, 0.0, 0.4558], ["Si", 0.6667, 0.1667, 0.4558], ["Si", 0.8333, 0.5, 0.4558], ["Si", 0.0, 0.8333, 0.4558], ["Si", 0.0, 0.3333, 0.4558], ["C", 1.0, 0.5, 0.4415], ["C", 0.1667, 0.8333, 0.4415], ["C", 0.0, 0.0, 0.4415], ["C", 0.1667, 0.3333, 0.4415], ["C", 0.3333, 0.6667, 0.4415], ["C", 0.3333, 0.1667, 0.4415], ["C", 0.5, 0.5, 0.4415], ["C", 0.6667, 0.8333, 0.4415], ["C", 0.5, 1.0, 0.4415], ["C", 0.6667, 0.3333, 0.4415], ["C", 0.8333, 0.6667, 0.4415], ["C", 0.8333, 0.1667, 0.4415], ["Si", 1.0, 0.5, 0.398], ["Si", 0.1667, 0.8333, 0.398], ["Si", 0.0, 0.0, 0.398], ["Si", 0.1667, 0.3333, 0.398], ["Si", 0.3333, 0.6667, 0.398], ["Si", 0.3333, 0.1667, 0.398], ["Si", 0.5, 0.5, 0.398], ["Si", 0.6667, 0.8333, 0.398], ["Si", 0.5, 1.0, 0.398], ["Si", 0.6667, 0.3333, 0.398], ["Si", 0.8333, 0.6667, 0.398], ["Si", 0.8333, 0.1667, 0.398], ["C", 0.1667, 0.6667, 0.3835], ["C", 0.3333, 0.0, 0.3835], ["C", 0.1667, 0.1667, 0.3835], ["C", 0.3333, 0.5, 0.3835], ["C", 0.5, 0.8333, 0.3835], ["C", 0.5, 0.3333, 0.3835], ["C", 0.6667, 0.6667, 0.3835], ["C", 0.8333, 0.0, 0.3835], ["C", 0.6667, 0.1667, 0.3835], ["C", 0.8333, 0.5, 0.3835], ["C", 0.0, 0.8333, 0.3835], ["C", 0.0, 0.3333, 0.3835], ["H", 0.1667, 0.6667, 0.3589], ["H", 0.3333, 0.0, 0.3589], ["H", 0.1667, 0.1667, 0.3589], ["H", 0.3333, 0.5, 0.3589], ["H", 0.5, 0.8333, 0.3589], ["H", 0.5, 0.3333, 0.3589], ["H", 0.6667, 0.6667, 0.3589], ["H", 0.8333, 0.0, 0.3589], ["H", 0.6667, 0.1667, 0.3589], ["H", 0.8333, 0.5, 0.3589], ["H", 0.0, 0.8333, 0.3589], ["H", 0.0, 0.3333, 0.3589], ["Si", 0.9966, 0.4989, 0.999], ["Si", 0.1636, 0.8322, 0.0015], ["Si", 0.0055, 0.0037, 0.0015], ["Si", 0.167, 0.332, 0.9997], ["Si", 0.3313, 0.668, 0.0008], ["Si", 0.332, 0.1662, 0.0017], ["Si", 0.4978, 0.5039, 0.9992], ["Si", 0.6657, 0.8373, 0.9991], ["Si", 0.4937, 0.998, 0.0007], ["Si", 0.664, 0.3328, 0.9979], ["Si", 0.8294, 0.6672, 0.9977], ["Si", 0.8317, 0.1652, 0.9984], ["C", 0.1633, 0.6645, 0.0145], ["C", 0.3302, 0.9991, 0.0156], ["C", 0.1679, 0.1693, 0.0161], ["C", 0.331, 0.5007, 0.014], ["C", 0.4988, 0.834, 0.0147], ["C", 0.4997, 0.3363, 0.0136], ["C", 0.6652, 0.6691, 0.0136], ["C", 0.8343, 0.0007, 0.0139], ["C", 0.664, 0.166, 0.0133], ["C", 0.8309, 0.5005, 0.013], ["C", 0.9965, 0.8314, 0.0142], ["C", 0.9992, 0.333, 0.013], ["Si", 0.1658, 0.6658, 0.0579], ["Si", 0.3329, 0.9999, 0.0584], ["Si", 0.1668, 0.1674, 0.0585], ["Si", 0.3331, 0.5, 0.0577], ["Si", 0.5002, 0.8335, 0.0579], ["Si", 0.5005, 0.3344, 0.0574], ["Si", 0.6666, 0.6672, 0.0572], ["Si", 0.8332, 0.0, 0.0574], ["Si", 0.6663, 0.1668, 0.0571], ["Si", 0.8327, 0.5002, 0.0569], ["Si", 0.9987, 0.8324, 0.0577], ["Si", 0.9997, 0.3331, 0.0571], ["C", 0.1667, 0.5, 0.0721], ["C", 0.3333, 0.8333, 0.0721], ["C", 0.1667, 1.0, 0.0721], ["C", 0.3333, 0.3333, 0.0721], ["C", 0.5, 0.6667, 0.0721], ["C", 0.5, 0.1667, 0.0721], ["C", 0.6667, 0.5, 0.0721], ["C", 0.8333, 0.8333, 0.0721], ["C", 0.6667, 1.0, 0.0721], ["C", 0.8333, 0.3333, 0.0721], ["C", 0.0, 0.6667, 0.0721], ["C", 0.0, 0.1667, 0.0721], ["Si", 0.1667, 0.5, 0.1156], ["Si", 0.3333, 0.8333, 0.1156], ["Si", 0.1667, 1.0, 0.1156], ["Si", 0.3333, 0.3333, 0.1156], ["Si", 0.5, 0.6667, 0.1156], ["Si", 0.5, 0.1667, 0.1156], ["Si", 0.6667, 0.5, 0.1156], ["Si", 0.8333, 0.8333, 0.1156], ["Si", 0.6667, 1.0, 0.1156], ["Si", 0.8333, 0.3333, 0.1156], ["Si", 0.0, 0.6667, 0.1156], ["Si", 0.0, 0.1667, 0.1156], ["C", 0.1667, 0.6667, 0.1301], ["C", 0.3333, 0.0, 0.1301], ["C", 0.1667, 0.1667, 0.1301], ["C", 0.3333, 0.5, 0.1301], ["C", 0.5, 0.8333, 0.1301], ["C", 0.5, 0.3333, 0.1301], ["C", 0.6667, 0.6667, 0.1301], ["C", 0.8333, 0.0, 0.1301], ["C", 0.6667, 0.1667, 0.1301], ["C", 0.8333, 0.5, 0.1301], ["C", 0.0, 0.8333, 0.1301], ["C", 0.0, 0.3333, 0.1301], ["Si", 0.1667, 0.6667, 0.1735], ["Si", 0.3333, 0.0, 0.1735], ["Si", 0.1667, 0.1667, 0.1735], ["Si", 0.3333, 0.5, 0.1735], ["Si", 0.5, 0.8333, 0.1735], ["Si", 0.5, 0.3333, 0.1735], ["Si", 0.6667, 0.6667, 0.1735], ["Si", 0.8333, 0.0, 0.1735], ["Si", 0.6667, 0.1667, 0.1735], ["Si", 0.8333, 0.5, 0.1735], ["Si", 0.0, 0.8333, 0.1735], ["Si", 0.0, 0.3333, 0.1735], ["C", 1.0, 0.5, 0.1878], ["C", 0.1667, 0.8333, 0.1878], ["C", 0.0, 0.0, 0.1878], ["C", 0.1667, 0.3333, 0.1878], ["C", 0.3333, 0.6667, 0.1878], ["C", 0.3333, 0.1667, 0.1878], ["C", 0.5, 0.5, 0.1878], ["C", 0.6667, 0.8333, 0.1878], ["C", 0.5, 1.0, 0.1878], ["C", 0.6667, 0.3333, 0.1878], ["C", 0.8333, 0.6667, 0.1878], ["C", 0.8333, 0.1667, 0.1878], ["Si", 1.0, 0.5, 0.2313], ["Si", 0.1667, 0.8333, 0.2313], ["Si", 0.0, 0.0, 0.2313], ["Si", 0.1667, 0.3333, 0.2313], ["Si", 0.3333, 0.6667, 0.2313], ["Si", 0.3333, 0.1667, 0.2313], ["Si", 0.5, 0.5, 0.2313], ["Si", 0.6667, 0.8333, 0.2313], ["Si", 0.5, 1.0, 0.2313], ["Si", 0.6667, 0.3333, 0.2313], ["Si", 0.8333, 0.6667, 0.2313], ["Si", 0.8333, 0.1667, 0.2313], ["C", 0.1667, 0.6667, 0.2457], ["C", 0.3333, 0.0, 0.2457], ["C", 0.1667, 0.1667, 0.2457], ["C", 0.3333, 0.5, 0.2457], ["C", 0.5, 0.8333, 0.2457], ["C", 0.5, 0.3333, 0.2457], ["C", 0.6667, 0.6667, 0.2457], ["C", 0.8333, 0.0, 0.2457], ["C", 0.6667, 0.1667, 0.2457], ["C", 0.8333, 0.5, 0.2457], ["C", 0.0, 0.8333, 0.2457], ["C", 0.0, 0.3333, 0.2457], ["H", 0.1667, 0.6667, 0.2703], ["H", 0.3333, 0.0, 0.2703], ["H", 0.1667, 0.1667, 0.2703], ["H", 0.3333, 0.5, 0.2703], ["H", 0.5, 0.8333, 0.2703], ["H", 0.5, 0.3333, 0.2703], ["H", 0.6667, 0.6667, 0.2703], ["H", 0.8333, 0.0, 0.2703], ["H", 0.6667, 0.1667, 0.2703], ["H", 0.8333, 0.5, 0.2703], ["H", 0.0, 0.8333, 0.2703], ["H", 0.0, 0.3333, 0.2703], ["O", 0.5134, 0.8477, 0.8479], ["O", 0.3497, 0.5403, 0.9043], ["Sm", 0.6066, 0.1658, 0.7491], ["Ti", 0.1609, 0.556, 0.6959], ["O", 0.1939, 0.0197, 0.714], ["Ti", 0.8914, 0.2071, 0.8018], ["O", 0.4954, 0.5196, 0.9613], ["O", 0.0315, 0.0161, 0.9642], ["O", 0.4156, 0.7063, 0.7932], ["O", 0.1348, 0.684, 0.719], ["O", 0.6055, 0.9683, 0.7709], ["O", 0.7724, 0.3788, 0.7269], ["O", 0.7474, 0.7966, 0.7706], ["O", 0.848, 0.1784, 0.6673], ["Ti", 0.4999, 0.6463, 0.6958], ["O", 0.9921, 0.497, 0.9609], ["O", 0.6324, 0.7915, 0.6679], ["O", 0.0122, 0.4052, 0.7189], ["O", 0.0755, 0.189, 0.7262], ["O", 0.3092, 0.3366, 0.7563], ["Ti", 0.266, 0.5329, 0.8047], ["Sm", 0.6537, 0.0574, 0.9292], ["O", 0.1598, 0.6637, 0.9106], ["Ti", 0.9708, 0.5002, 0.754], ["Ti", 0.4729, 0.6691, 0.9327], ["O", 0.619, 0.5078, 0.7879], ["O", 0.8418, 0.5198, 0.9002], ["O", 0.362, 0.2542, 0.9085], ["Sm", 0.2745, 0.7882, 0.8663], ["O", 0.9153, 0.6417, 0.7622], ["Ti", 0.3221, 0.4623, 0.8654], ["O", 0.3212, 0.1573, 0.9644], ["O", 0.0519, 0.0972, 0.9104], ["O", 0.1774, 0.319, 0.9617], ["O", 0.6989, 0.3321, 0.6664], ["Ti", 0.7227, 0.9245, 0.7446], ["Ti", 0.9758, 0.1852, 0.8843], ["O", 0.7772, 0.1086, 0.7224], ["O", 0.5567, 0.7979, 0.7253], ["O", 0.5852, 0.1771, 0.8941], ["Ti", 0.3397, 0.0144, 0.6935], ["O", 0.101, 0.3202, 0.7957], ["Sm", 0.6361, 0.4783, 0.9294], ["Sm", 0.7463, 0.2796, 0.8585], ["O", 0.4199, 0.9761, 0.7271], ["O", 0.5435, 0.5382, 0.7245], ["Ti", 0.1228, 0.1931, 0.77], ["O", 0.852, 0.6771, 0.6677], ["Ti", 0.527, 0.9306, 0.8104], ["Ti", 0.3049, 0.8317, 0.938], ["O", 0.3124, 0.9554, 0.9075], ["O", 0.7959, 0.7248, 0.8292], ["Ti", 0.989, 0.504, 0.9197], ["Ti", 0.835, 0.3339, 0.6924], ["Sm", 0.6771, 0.7907, 0.8666], ["O", 0.298, 0.0033, 0.8517], ["Ti", 0.3955, 0.1324, 0.885], ["O", 0.6615, 0.8462, 0.9611], ["Sm", 0.9973, 0.8156, 0.7022], ["O", 0.3124, 0.5648, 0.7183], ["O", 0.8198, 0.6708, 0.9598], ["O", 0.7427, 0.4657, 0.841], ["O", 0.8614, 0.3387, 0.7802], ["O", 0.0522, 0.6936, 0.8498], ["O", 0.4782, 0.2583, 0.7244], ["O", 0.9958, 0.0113, 0.6678], ["O", 0.16, 0.3361, 0.6679], ["O", 0.3356, 0.6789, 0.9629], ["O", 0.4815, 0.0064, 0.6665], ["Sm", 0.3505, 0.7654, 0.7488], ["O", 0.2439, 0.5695, 0.8452], ["O", 0.659, 0.3362, 0.9605], ["O", 0.9109, 0.2077, 0.8449], ["O", 0.3643, 0.9362, 0.8], ["O", 0.9933, 0.4901, 0.6665], ["O", 0.5416, 0.5362, 0.8642], ["O", 0.8238, 0.1559, 0.9614], ["O", 0.8606, 0.9182, 0.718], ["O", 0.3708, 0.4443, 0.8207], ["O", 0.187, 0.0924, 0.7937], ["O", 0.1441, 0.57, 0.7753], ["O", 0.171, 0.8272, 0.964], ["Ti", 0.4999, 0.3932, 0.7522], ["Ti", 0.7935, 0.6792, 0.7875], ["O", 0.4637, 0.2542, 0.8448], ["O", 0.4722, 0.491, 0.6674], ["O", 0.3445, 0.1681, 0.6661], ["O", 0.4713, 0.9824, 0.9628], ["Ti", 0.5544, 0.4408, 0.8301], ["Sm", 0.2912, 0.2874, 0.7008], ["Sm", 0.8639, 0.8766, 0.9307], ["O", 0.1673, 0.2912, 0.8693], ["O", 0.7876, 0.0083, 0.8941], ["O", 0.4682, 0.8274, 0.9144], ["O", 0.9071, 0.0789, 0.778], ["Ti", 0.347, 0.1007, 0.811], ["O", 0.9333, 0.3213, 0.9005], ["O", 0.3263, 0.6577, 0.6667], ["O", 0.1803, 0.856, 0.6677], ["Ti", 0.8822, 0.6542, 0.8611], ["Ti", 0.9262, 0.095, 0.6991], ["Ti", 0.2002, 0.1867, 0.9396], ["O", 0.6711, 0.1221, 0.8193], ["O", 0.6379, 0.6929, 0.9137], ["O", 0.8821, 0.7936, 0.8852], ["O", 0.4885, 0.2288, 0.7848]]}, "structure_after_r2scan": {"lattice_angstrom": [[9.228, 5.328, 0.0], [-9.228, 5.328, 0.0], [0.0, 0.0, 43.552]], "sites_fractional": [["Si", 0.9984, 0.5003, 0.6275], ["Si", 0.1704, 0.8378, 0.6296], ["Si", 0.0019, 0.0043, 0.63], ["Si", 0.1675, 0.3381, 0.63], ["Si", 0.3356, 0.6679, 0.6284], ["Si", 0.3379, 0.1669, 0.6284], ["Si", 0.4987, 0.4991, 0.6288], ["Si", 0.6621, 0.8268, 0.6298], ["Si", 0.4997, 0.0007, 0.6291], ["Si", 0.671, 0.3341, 0.6286], ["Si", 0.8363, 0.6692, 0.6307], ["Si", 0.8345, 0.1672, 0.6291], ["C", 0.1673, 0.6682, 0.6155], ["C", 0.3342, 0.0006, 0.6138], ["C", 0.1697, 0.1706, 0.6159], ["C", 0.3335, 0.5009, 0.6142], ["C", 0.5006, 0.8343, 0.6148], ["C", 0.5033, 0.3345, 0.6151], ["C", 0.6676, 0.6647, 0.6151], ["C", 0.8314, 0.9981, 0.6162], ["C", 0.6682, 0.1663, 0.6148], ["C", 0.8343, 0.5025, 0.6144], ["C", 0.0026, 0.8372, 0.6157], ["C", 0.0002, 0.3338, 0.6145], ["Si", 0.1668, 0.6671, 0.5716], ["Si", 0.333, 0.9998, 0.5711], ["Si", 0.1672, 0.1674, 0.5719], ["Si", 0.3332, 0.4999, 0.5713], ["Si", 0.5001, 0.8334, 0.5715], ["Si", 0.5009, 0.3337, 0.5715], ["Si", 0.6669, 0.6661, 0.5718], ["Si", 0.8324, 0.9992, 0.572], ["Si", 0.6669, 0.1663, 0.5715], ["Si", 0.8332, 0.5005, 0.5713], ["Si", 0.0006, 0.8343, 0.572], ["Si", 0.0, 0.3332, 0.5713], ["C", 0.1667, 0.5, 0.5571], ["C", 0.3333, 0.8333, 0.5571], ["C", 0.1667, 1.0, 0.5571], ["C", 0.3333, 0.3333, 0.5571], ["C", 0.5, 0.6667, 0.5571], ["C", 0.5, 0.1667, 0.5571], ["C", 0.6667, 0.5, 0.5571], ["C", 0.8333, 0.8333, 0.5571], ["C", 0.6667, 1.0, 0.5571], ["C", 0.8333, 0.3333, 0.5571], ["C", 0.0, 0.6667, 0.5571], ["C", 0.0, 0.1667, 0.5571], ["Si", 0.1667, 0.5, 0.5136], ["Si", 0.3333, 0.8333, 0.5136], ["Si", 0.1667, 1.0, 0.5136], ["Si", 0.3333, 0.3333, 0.5136], ["Si", 0.5, 0.6667, 0.5136], ["Si", 0.5, 0.1667, 0.5136], ["Si", 0.6667, 0.5, 0.5136], ["Si", 0.8333, 0.8333, 0.5136], ["Si", 0.6667, 1.0, 0.5136], ["Si", 0.8333, 0.3333, 0.5136], ["Si", 0.0, 0.6667, 0.5136], ["Si", 0.0, 0.1667, 0.5136], ["C", 0.1667, 0.6667, 0.4991], ["C", 0.3333, 0.0, 0.4991], ["C", 0.1667, 0.1667, 0.4991], ["C", 0.3333, 0.5, 0.4991], ["C", 0.5, 0.8333, 0.4991], ["C", 0.5, 0.3333, 0.4991], ["C", 0.6667, 0.6667, 0.4991], ["C", 0.8333, 0.0, 0.4991], ["C", 0.6667, 0.1667, 0.4991], ["C", 0.8333, 0.5, 0.4991], ["C", 0.0, 0.8333, 0.4991], ["C", 0.0, 0.3333, 0.4991], ["Si", 0.1667, 0.6667, 0.4558], ["Si", 0.3333, 0.0, 0.4558], ["Si", 0.1667, 0.1667, 0.4558], ["Si", 0.3333, 0.5, 0.4558], ["Si", 0.5, 0.8333, 0.4558], ["Si", 0.5, 0.3333, 0.4558], ["Si", 0.6667, 0.6667, 0.4558], ["Si", 0.8333, 0.0, 0.4558], ["Si", 0.6667, 0.1667, 0.4558], ["Si", 0.8333, 0.5, 0.4558], ["Si", 0.0, 0.8333, 0.4558], ["Si", 0.0, 0.3333, 0.4558], ["C", 1.0, 0.5, 0.4415], ["C", 0.1667, 0.8333, 0.4415], ["C", 0.0, 0.0, 0.4415], ["C", 0.1667, 0.3333, 0.4415], ["C", 0.3333, 0.6667, 0.4415], ["C", 0.3333, 0.1667, 0.4415], ["C", 0.5, 0.5, 0.4415], ["C", 0.6667, 0.8333, 0.4415], ["C", 0.5, 1.0, 0.4415], ["C", 0.6667, 0.3333, 0.4415], ["C", 0.8333, 0.6667, 0.4415], ["C", 0.8333, 0.1667, 0.4415], ["Si", 1.0, 0.5, 0.398], ["Si", 0.1667, 0.8333, 0.398], ["Si", 0.0, 0.0, 0.398], ["Si", 0.1667, 0.3333, 0.398], ["Si", 0.3333, 0.6667, 0.398], ["Si", 0.3333, 0.1667, 0.398], ["Si", 0.5, 0.5, 0.398], ["Si", 0.6667, 0.8333, 0.398], ["Si", 0.5, 1.0, 0.398], ["Si", 0.6667, 0.3333, 0.398], ["Si", 0.8333, 0.6667, 0.398], ["Si", 0.8333, 0.1667, 0.398], ["C", 0.1667, 0.6667, 0.3835], ["C", 0.3333, 0.0, 0.3835], ["C", 0.1667, 0.1667, 0.3835], ["C", 0.3333, 0.5, 0.3835], ["C", 0.5, 0.8333, 0.3835], ["C", 0.5, 0.3333, 0.3835], ["C", 0.6667, 0.6667, 0.3835], ["C", 0.8333, 0.0, 0.3835], ["C", 0.6667, 0.1667, 0.3835], ["C", 0.8333, 0.5, 0.3835], ["C", 0.0, 0.8333, 0.3835], ["C", 0.0, 0.3333, 0.3835], ["H", 0.1667, 0.6667, 0.3589], ["H", 0.3333, 0.0, 0.3589], ["H", 0.1667, 0.1667, 0.3589], ["H", 0.3333, 0.5, 0.3589], ["H", 0.5, 0.8333, 0.3589], ["H", 0.5, 0.3333, 0.3589], ["H", 0.6667, 0.6667, 0.3589], ["H", 0.8333, 0.0, 0.3589], ["H", 0.6667, 0.1667, 0.3589], ["H", 0.8333, 0.5, 0.3589], ["H", 0.0, 0.8333, 0.3589], ["H", 0.0, 0.3333, 0.3589], ["Si", 0.9963, 0.4967, 0.9994], ["Si", 0.1632, 0.8306, 0.0017], ["Si", 0.0058, 0.003, 0.002], ["Si", 0.1667, 0.3309, 0.0002], ["Si", 0.3316, 0.6656, 0.0011], ["Si", 0.3326, 0.1651, 0.002], ["Si", 0.498, 0.5018, 0.9992], ["Si", 0.6656, 0.8346, 0.999], ["Si", 0.4936, 0.9954, 0.0011], ["Si", 0.6643, 0.3304, 0.9983], ["Si", 0.829, 0.6633, 0.998], ["Si", 0.8327, 0.1641, 0.999], ["C", 0.1637, 0.6632, 0.0144], ["C", 0.3302, 0.9976, 0.0155], ["C", 0.1685, 0.1684, 0.0163], ["C", 0.3315, 0.499, 0.0141], ["C", 0.499, 0.8319, 0.0148], ["C", 0.5001, 0.3349, 0.0137], ["C", 0.6651, 0.6669, 0.0135], ["C", 0.8342, 0.9988, 0.014], ["C", 0.6639, 0.1638, 0.0134], ["C", 0.8311, 0.4981, 0.0133], ["C", 0.9964, 0.83, 0.0141], ["C", 0.9995, 0.3319, 0.0134], ["Si", 0.1658, 0.6655, 0.0579], ["Si", 0.3328, 0.9996, 0.0584], ["Si", 0.167, 0.1673, 0.0587], ["Si", 0.333, 0.4997, 0.0577], ["Si", 0.5002, 0.833, 0.0579], ["Si", 0.5005, 0.3342, 0.0574], ["Si", 0.6665, 0.6668, 0.0572], ["Si", 0.8331, 0.9994, 0.0575], ["Si", 0.6661, 0.1662, 0.0572], ["Si", 0.8327, 0.4997, 0.0571], ["Si", 0.9987, 0.8321, 0.0577], ["Si", 0.9999, 0.333, 0.0573], ["C", 0.1667, 0.5, 0.0721], ["C", 0.3333, 0.8333, 0.0721], ["C", 0.1667, 1.0, 0.0721], ["C", 0.3333, 0.3333, 0.0721], ["C", 0.5, 0.6667, 0.0721], ["C", 0.5, 0.1667, 0.0721], ["C", 0.6667, 0.5, 0.0721], ["C", 0.8333, 0.8333, 0.0721], ["C", 0.6667, 1.0, 0.0721], ["C", 0.8333, 0.3333, 0.0721], ["C", 0.0, 0.6667, 0.0721], ["C", 0.0, 0.1667, 0.0721], ["Si", 0.1667, 0.5, 0.1156], ["Si", 0.3333, 0.8333, 0.1156], ["Si", 0.1667, 1.0, 0.1156], ["Si", 0.3333, 0.3333, 0.1156], ["Si", 0.5, 0.6667, 0.1156], ["Si", 0.5, 0.1667, 0.1156], ["Si", 0.6667, 0.5, 0.1156], ["Si", 0.8333, 0.8333, 0.1156], ["Si", 0.6667, 1.0, 0.1156], ["Si", 0.8333, 0.3333, 0.1156], ["Si", 0.0, 0.6667, 0.1156], ["Si", 0.0, 0.1667, 0.1156], ["C", 0.1667, 0.6667, 0.1301], ["C", 0.3333, 0.0, 0.1301], ["C", 0.1667, 0.1667, 0.1301], ["C", 0.3333, 0.5, 0.1301], ["C", 0.5, 0.8333, 0.1301], ["C", 0.5, 0.3333, 0.1301], ["C", 0.6667, 0.6667, 0.1301], ["C", 0.8333, 0.0, 0.1301], ["C", 0.6667, 0.1667, 0.1301], ["C", 0.8333, 0.5, 0.1301], ["C", 0.0, 0.8333, 0.1301], ["C", 0.0, 0.3333, 0.1301], ["Si", 0.1667, 0.6667, 0.1735], ["Si", 0.3333, 0.0, 0.1735], ["Si", 0.1667, 0.1667, 0.1735], ["Si", 0.3333, 0.5, 0.1735], ["Si", 0.5, 0.8333, 0.1735], ["Si", 0.5, 0.3333, 0.1735], ["Si", 0.6667, 0.6667, 0.1735], ["Si", 0.8333, 0.0, 0.1735], ["Si", 0.6667, 0.1667, 0.1735], ["Si", 0.8333, 0.5, 0.1735], ["Si", 0.0, 0.8333, 0.1735], ["Si", 0.0, 0.3333, 0.1735], ["C", 1.0, 0.5, 0.1878], ["C", 0.1667, 0.8333, 0.1878], ["C", 0.0, 0.0, 0.1878], ["C", 0.1667, 0.3333, 0.1878], ["C", 0.3333, 0.6667, 0.1878], ["C", 0.3333, 0.1667, 0.1878], ["C", 0.5, 0.5, 0.1878], ["C", 0.6667, 0.8333, 0.1878], ["C", 0.5, 1.0, 0.1878], ["C", 0.6667, 0.3333, 0.1878], ["C", 0.8333, 0.6667, 0.1878], ["C", 0.8333, 0.1667, 0.1878], ["Si", 1.0, 0.5, 0.2313], ["Si", 0.1667, 0.8333, 0.2313], ["Si", 0.0, 0.0, 0.2313], ["Si", 0.1667, 0.3333, 0.2313], ["Si", 0.3333, 0.6667, 0.2313], ["Si", 0.3333, 0.1667, 0.2313], ["Si", 0.5, 0.5, 0.2313], ["Si", 0.6667, 0.8333, 0.2313], ["Si", 0.5, 1.0, 0.2313], ["Si", 0.6667, 0.3333, 0.2313], ["Si", 0.8333, 0.6667, 0.2313], ["Si", 0.8333, 0.1667, 0.2313], ["C", 0.1667, 0.6667, 0.2457], ["C", 0.3333, 0.0, 0.2457], ["C", 0.1667, 0.1667, 0.2457], ["C", 0.3333, 0.5, 0.2457], ["C", 0.5, 0.8333, 0.2457], ["C", 0.5, 0.3333, 0.2457], ["C", 0.6667, 0.6667, 0.2457], ["C", 0.8333, 0.0, 0.2457], ["C", 0.6667, 0.1667, 0.2457], ["C", 0.8333, 0.5, 0.2457], ["C", 0.0, 0.8333, 0.2457], ["C", 0.0, 0.3333, 0.2457], ["H", 0.1667, 0.6667, 0.2703], ["H", 0.3333, 0.0, 0.2703], ["H", 0.1667, 0.1667, 0.2703], ["H", 0.3333, 0.5, 0.2703], ["H", 0.5, 0.8333, 0.2703], ["H", 0.5, 0.3333, 0.2703], ["H", 0.6667, 0.6667, 0.2703], ["H", 0.8333, 0.0, 0.2703], ["H", 0.6667, 0.1667, 0.2703], ["H", 0.8333, 0.5, 0.2703], ["H", 0.0, 0.8333, 0.2703], ["H", 0.0, 0.3333, 0.2703], ["O", 0.5263, 0.8573, 0.8477], ["O", 0.3532, 0.5255, 0.9034], ["Sm", 0.6182, 0.1731, 0.7533], ["Ti", 0.1656, 0.5347, 0.6942], ["O", 0.2021, 0.0166, 0.714], ["Ti", 0.901, 0.2082, 0.8014], ["O", 0.4941, 0.5144, 0.961], ["O", 0.0357, 0.0197, 0.9647], ["O", 0.4211, 0.7052, 0.7951], ["O", 0.1338, 0.6631, 0.7185], ["O", 0.6029, 0.9505, 0.77], ["O", 0.7879, 0.3851, 0.7263], ["O", 0.768, 0.7975, 0.7696], ["O", 0.8471, 0.1797, 0.6677], ["Ti", 0.5035, 0.6495, 0.6925], ["O", 0.9906, 0.4907, 0.9612], ["O", 0.6374, 0.7953, 0.6668], ["O", 0.0165, 0.3901, 0.7175], ["O", 0.0789, 0.1802, 0.7271], ["O", 0.3096, 0.3407, 0.7576], ["Ti", 0.2766, 0.5246, 0.8041], ["Sm", 0.6587, 0.0472, 0.9294], ["O", 0.1576, 0.6516, 0.9119], ["Ti", 0.9858, 0.498, 0.7512], ["Ti", 0.4721, 0.657, 0.9322], ["O", 0.6397, 0.5166, 0.7865], ["O", 0.8418, 0.4943, 0.8975], ["O", 0.3677, 0.2526, 0.909], ["Sm", 0.2852, 0.7772, 0.8676], ["O", 0.935, 0.6464, 0.76], ["Ti", 0.3335, 0.4468, 0.8644], ["O", 0.3252, 0.1584, 0.9645], ["O", 0.0651, 0.0919, 0.9095], ["O", 0.1765, 0.3185, 0.962], ["O", 0.6953, 0.3324, 0.6661], ["Ti", 0.7275, 0.918, 0.744], ["Ti", 0.9855, 0.1752, 0.8832], ["O", 0.7793, 0.0982, 0.7236], ["O", 0.5627, 0.791, 0.7242], ["O", 0.5842, 0.1744, 0.8964], ["Ti", 0.344, 0.0076, 0.6922], ["O", 0.1065, 0.3129, 0.7974], ["Sm", 0.6213, 0.4519, 0.9261], ["Sm", 0.7492, 0.273, 0.8595], ["O", 0.4299, 0.9816, 0.7265], ["O", 0.5429, 0.5364, 0.7235], ["Ti", 0.1278, 0.1889, 0.7703], ["O", 0.8499, 0.6754, 0.6675], ["Ti", 0.534, 0.9312, 0.8096], ["Ti", 0.305, 0.8231, 0.9396], ["O", 0.3136, 0.9474, 0.9086], ["O", 0.8262, 0.73, 0.8279], ["Ti", 0.9899, 0.4898, 0.9202], ["Ti", 0.8367, 0.3386, 0.6901], ["Sm", 0.6857, 0.7787, 0.864], ["O", 0.2892, 0.9922, 0.8527], ["Ti", 0.3939, 0.1234, 0.8866], ["O", 0.6616, 0.8416, 0.9608], ["Sm", 0.9991, 0.7992, 0.7046], ["O", 0.3167, 0.553, 0.7169], ["O", 0.8204, 0.6621, 0.9603], ["O", 0.7483, 0.4594, 0.8375], ["O", 0.8736, 0.3389, 0.7788], ["O", 0.0583, 0.6694, 0.8489], ["O", 0.4904, 0.2663, 0.7293], ["O", 0.0038, 0.023, 0.6676], ["O", 0.1651, 0.3509, 0.6679], ["O", 0.3355, 0.673, 0.9629], ["O", 0.4869, 0.0027, 0.6659], ["Sm", 0.3563, 0.7624, 0.748], ["O", 0.2578, 0.557, 0.845], ["O", 0.6585, 0.3281, 0.961], ["O", 0.9091, 0.1925, 0.8448], ["O", 0.3775, 0.9495, 0.7985], ["O", 0.9932, 0.4924, 0.666], ["O", 0.5468, 0.5157, 0.8624], ["O", 0.8307, 0.158, 0.9621], ["O", 0.8632, 0.914, 0.7166], ["O", 0.3823, 0.4349, 0.8185], ["O", 0.1885, 0.0849, 0.7942], ["O", 0.154, 0.5581, 0.7745], ["O", 0.169, 0.824, 0.964], ["Ti", 0.5057, 0.4082, 0.7534], ["Ti", 0.8175, 0.683, 0.7865], ["O", 0.4737, 0.2391, 0.8477], ["O", 0.479, 0.4925, 0.6665], ["O", 0.3521, 0.1662, 0.666], ["O", 0.469, 0.9738, 0.9633], ["Ti", 0.5569, 0.4149, 0.8258], ["Sm", 0.3002, 0.2897, 0.7013], ["Sm", 0.8704, 0.8628, 0.9307], ["O", 0.1746, 0.2753, 0.8661], ["O", 0.7984, 0.9977, 0.8934], ["O", 0.4613, 0.8121, 0.9136], ["O", 0.9109, 0.077, 0.778], ["Ti", 0.3432, 0.0933, 0.8141], ["O", 0.947, 0.3101, 0.901], ["O", 0.3364, 0.6597, 0.6665], ["O", 0.1835, 0.8503, 0.6677], ["Ti", 0.8902, 0.639, 0.8595], ["Ti", 0.9288, 0.0928, 0.6995], ["Ti", 0.1986, 0.1837, 0.9411], ["O", 0.6778, 0.1252, 0.8148], ["O", 0.6369, 0.6835, 0.9125], ["O", 0.8888, 0.7718, 0.8852], ["O", 0.4932, 0.2531, 0.7921]]}, "definitions": "The barrier for holes is the channel's valence edge less the insulator's, and that for electrons is the insulator's conduction edge less the channel's. By our own rule, the glass's valence edge passes over one filled level for every 20 anions, which in oxides usually puts it 0.2 to 0.7 eV under the highest, and with nitrogen can put it further. Its conduction edge passes over up to as many empty levels that are spread over fewer than ten atoms.", "run_times": ["r²SCAN and HSE06 on the channel's crystal in our DFT code (8 atoms): 8 s on 16 vCPUs (Intel Xeon).", "melt, quench and vibrations of the glass with PET-MAD, 6 runs (97 atoms): 1,504 to 2,739 s each on 4 vCPUs (AMD EPYC).", "r²SCAN relaxation of the glass in our DFT code, 6 runs (97 atoms): 153 to 1,210 s each on 16 vCPUs (Intel Xeon).", "levels of the glass in our DFT code, once with HSE06 and twice with dielectric-dependent PBE0, 6 runs (97 atoms): 255 to 591 s each on 16 vCPUs (Intel Xeon).", "melt and quench of the insulator on the channel with PET-MAD, 10 runs (274 atoms): 869 to 2,784 s each on 16 vCPUs (AMD EPYC, Intel Xeon).", "r²SCAN relaxation of the stack in our DFT code, 10 runs (370 atoms): 229 to 608 s each on 16 vCPUs (Intel Xeon)."]}